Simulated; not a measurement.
{"material": "amorphous Mo₅₂Ta₂₆Ti₂₂", "nominal_atomic_percent": {"Mo": 52.0, "Ta": 26.0, "Ti": 22.0}, "how_its_cells_were_made": "The learned potential PET-MAD-S 1.6 cooled 6 melts of about 100 atoms (starting temperature 2300 to 2600 K) at 18 to 190 K/ps, with its pressure corrected to DFT's, to 45% of their starting temperature, and then to 300 K in a few ps. VASP, in r²SCAN at one k-point, without spin, then relaxed each glass's atoms and volume at 0 K. So fast a quench leaves more disorder than a real glass has, and the composition may really crystallise or unmix.", "cell": "Number 3 of 3. One cell's values scatter about the glass's.", "atoms_in_the_cell": {"Mo": 52, "Ta": 26, "Ti": 22}, "structure": {"method": "A learned potential's quench, relaxed in r²SCAN by VASP.", "cubic_cell_side_angstrom": 11.907, "positions_angstrom": {"Mo": [[8.47, 10.58, 2.72], [1.28, 4.83, 4.52], [7.16, 10.13, 0.05], [2.27, 11.57, 0.16], [6.31, 5.25, 9.51], [9.17, 2.06, 11.59], [10.15, 1.64, 2.4], [7.19, 11.45, 5.28], [3.24, 1.3, 7.61], [10.67, 3.49, 10.06], [9.15, 3.49, 4.7], [5.95, 11.12, 2.82], [6.64, 2.92, 11.65], [2.14, 0.25, 5.52], [1.75, 9.81, 3.93], [9.6, 8.9, 0.48], [5.06, 6.56, 3.53], [3.42, 4.59, 2.41], [9.6, 11.47, 0.06], [2.99, 9.16, 10.56], [7.54, 1.49, 3.66], [3.67, 9.95, 7.92], [8.65, 0.08, 7.58], [1.49, 9.63, 6.48], [2.72, 2.14, 1.23], [8.47, 4.65, 11.18], [10.76, 6.05, 11.37], [5.23, 2.29, 9.55], [0.02, 7.29, 4.69], [1.0, 7.4, 11.5], [5.43, 7.3, 11.18], [11.64, 8.04, 2.11], [11.79, 10.16, 10.94], [4.3, 11.47, 9.92], [11.7, 2.58, 4.84], [1.93, 9.4, 1.43], [0.87, 5.83, 1.87], [7.88, 7.52, 8.04], [9.38, 8.27, 3.32], [0.77, 2.4, 9.03], [6.34, 9.4, 7.12], [0.78, 3.16, 2.32], [10.56, 7.96, 9.87], [8.97, 9.64, 6.31], [2.84, 6.26, 10.09], [9.44, 5.65, 8.77], [11.15, 10.2, 7.96], [7.55, 2.1, 6.19], [9.22, 6.96, 5.66], [8.17, 3.55, 2.06], [3.1, 4.15, 8.81], [6.12, 6.43, 6.24]], "Ta": [[3.58, 6.92, 0.99], [7.87, 2.72, 8.94], [4.45, 10.78, 5.45], [8.88, 9.9, 9.42], [11.19, 10.68, 2.03], [6.78, 8.15, 1.75], [7.69, 6.03, 3.78], [4.62, 7.02, 8.32], [11.17, 9.88, 4.87], [11.09, 7.7, 7.27], [1.43, 11.47, 9.18], [7.36, 0.3, 10.28], [1.47, 4.24, 11.48], [2.46, 7.14, 3.78], [3.79, 5.15, 5.59], [10.26, 2.72, 7.31], [6.27, 5.38, 1.17], [4.57, 9.91, 0.55], [5.3, 2.51, 2.29], [6.78, 8.73, 4.6], [2.8, 2.58, 4.15], [1.84, 6.5, 6.9], [10.62, 5.07, 3.37], [5.86, 0.41, 7.72], [7.91, 4.68, 6.87], [10.47, 0.6, 9.43]], "Ti": [[10.73, 3.89, 0.83], [0.36, 5.47, 9.02], [4.91, 0.88, 0.16], [4.06, 8.1, 5.79], [4.3, 9.09, 3.14], [11.11, 5.07, 6.34], [9.04, 6.3, 1.4], [5.99, 9.46, 9.65], [7.5, 0.76, 1.25], [5.26, 3.45, 7.23], [0.14, 1.33, 11.8], [1.59, 3.38, 6.77], [1.34, 8.38, 8.95], [3.54, 0.0, 2.79], [7.94, 7.37, 10.9], [5.03, 1.45, 5.12], [4.29, 4.13, 11.49], [9.83, 0.54, 4.89], [2.78, 1.76, 10.45], [0.84, 0.61, 3.07], [0.02, 0.53, 6.82], [6.05, 3.99, 4.45]]}}, "density": {"method": "The volume that VASP's r²SCAN gave after the learned potential's quench.", "known_error": "Against 31 measured amorphous metals it was 3% high on average, and its root-mean-square error in a change was 9%.", "g_per_cm3": 10.6}, "resistivity": {"method": "Calculated by the Kubo–Greenwood formula, in r²SCAN without spin, by our plane-wave PAW DFT code, at 500 eV on a shifted 3×3×3 mesh. The formula's delta function is broadened to a half-width of 0.1 eV at 1/e of its height. The conductivity is averaged over the axes. The structure is VASP's relaxed one, with no thermal motion, so the temperature enters only by the Fermi function. Spin–orbit coupling, localisation beyond the cell, and a real sample's impurities, voids and surfaces are left out.", "known_error": "It narrowly missed our bar on 93 measured amorphous metals with under 40% of Mn, Fe and Co. It was about 10% low on average, and the root-mean-square error of the logarithm was 26% (32% among films), against 53% for one constant. By a split made afterwards, the 71 that are based on transition metals give 21% against 28%, with 83% of clearly different pairs in the right order, where our bar is 85%. All ten that measure over 300 µΩ cm came out at 0.4 to 0.7 of that. Only one of the 93 held nitrogen, and none was a boride or phosphide of an early transition metal.", "cautions": ["Some of these results are doubtful; see the notes after them."], "at_300_k_microohm_cm": 136.0, "at_other_broadenings_microohm_cm": {"0.05 eV": 137.0, "0.2 eV": 130.0, "0.4 eV": 123.0}, "notes_on_the_results": {"cautions": ["In this cell, Bragg reflections are stronger than in most of our glasses, and such partial order can lower the resistivity.", "Among the checked alloys that were calculated at 100 to 200 µΩ cm, one constant did as well as this method (22%), so a small difference from another such alloy may not be real."]}}, "density_of_states": {"method": "Our sums over the same levels, in r²SCAN without spin, by our plane-wave PAW DFT code, each broadened by exp(−x²/s²) with s = 0.15 eV, and counting both spins.", "known_error": "It wasn't checked against measurements. A measured Sommerfeld coefficient is larger than the bare one, by the electrons' coupling to vibrations and spins.", "at_the_fermi_level_per_ev_and_atom": 0.87}, "run_times": ["r²SCAN ground state and Kubo–Greenwood sums in our DFT code (100 atoms): 341 s on 16 vCPUs (AMD EPYC)."]}